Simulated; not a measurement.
{"formula": "ZnBe2S3", "space_group": "Fdd2", "property": "point defect", "of": {"defect": "interstitial S"}, "method": {"name": "r²SCAN supercell at one k-point, searched from several starting structures in PBEsol, corrected for its size, and set against HSE06's band edges", "program": "VASP 6.6.1, with our DFT code for the band edges and the permittivity, and pydefect 0.10.1 for the correction"}, "notes": ["Charges from +2 to −2 were calculated, in a supercell of 72 atoms whose images lie 10.0 Å apart. There, at one mean-value k-point, away from Γ, VASP relaxed 16 defect structures with PBEsol, and then, with r²SCAN, the best at each charge that the defect held. A relaxation stops, often at its first step in the second functional, once it is predicted to gain under 4 meV more in the first or 8 meV in the second, and that gain is counted. One that runs out of steps may have up to 50 meV left. The size correction (after Kumagai and Oba) uses a static permittivity of 7.7 to 7.8 by axis.", "The remaining notes are on the crystal's structure and ground state.", "The gap in r²SCAN is typically 20 to 30% too narrow, by our tests."], "caution": "Some of these results are doubtful; see the notes after them.", "values": {"host_band_gap_eV": 4.1, "stable_charges": [2, 1, 0, -2], "transition_levels": [{"charges": "+2/+1", "above_valence_band_eV": 0.18, "below_conduction_band_eV": 3.92}, {"charges": "+1/0", "above_valence_band_eV": 0.68, "below_conduction_band_eV": 3.42}, {"charges": "0/-2", "above_valence_band_eV": 3.46, "below_conduction_band_eV": 0.64}], "formation_energy_with_fermi_level_at_valence_band_top_eV": {"+2": 2.06, "+1": 2.25, "0": 2.93, "-2": 9.85}, "formation_energy_with_fermi_level_in_mid_gap_eV": 2.93, "growth_for_these_energies": {"favours_the_defect": "most", "chemical_potentials_from_elements_at_0_K_eV": {"S": 0.0}, "in_equilibrium_with": ["the phases into which the crystal would decompose, in its place", "elemental S"]}, "opposite_growth": {"chemical_potentials_from_elements_at_0_K_eV": {"S": -1.96}, "in_equilibrium_with": ["the phases into which the crystal would decompose, in its place", "elemental Zn", "solid ZnS from the Materials Project"], "adds_to_formation_energy_eV": 1.96}, "unpaired_electrons": {"+2": 0, "+1": 1, "0": 0, "-2": 0}}, "structure": {"cell": {"a": 7.148, "b": 21.424, "c": 10.031}, "sites": [["Zn", "16b", 0.0017, 0.1696, 0], ["Be", "8a", 0, 0, 0.0005], ["Be", "8a", 0, 0, 0.4999], ["Be", "16b", 0.0009, 0.1656, 0.4991], ["S", "16b", 0.0018, 0.2576, 0.1332], ["S", "16b", 0.0161, 0.4212, 0.6233], ["S", "16b", 0.0162, 0.0825, 0.6174]], "relaxed_in": "r²SCAN", "starting_structure": "a calculated one from the Alexandria database"}, "ground_state": {"method": "r²SCAN", "program": "our DFT code", "energy_above_hull_meV_per_atom": 19, "magnetic_order": "none"}, "notes_on_the_results": {"notes": ["Aligned by the mean electrostatic potential, HSE06's valence-band top lies 0.46 eV below r²SCAN's, and its conduction-band bottom 0.09 eV above r²SCAN's, whose gap is 3.56 eV with the supercell's settings. Unless it is said below, a deep level stays put while those edges move, so its depth changes by that edge's shift.", "The level (0/−2) takes more than one electron at once (negative U), and there the charge −1 lies 0.42 eV higher with its hole self-trapped (and its self-interaction taken out).", "At a charge of −2, it has 2 Be at 1.99 Å and 1 Zn at 2.20 Å, and 2 S atoms have moved 0.6 to 0.8 Å away from it. At a charge of 0, it has 1 Be at 1.97 Å, 1 S at 1.99 Å and 1 Zn at 2.33 Å, and one S atom has moved 0.9 Å away from it. At a charge of +1, with one unpaired electron and 63% of the atoms' spin on two S, it has 1 S at 1.94 Å and 1 Be at 2.03 Å, and one S atom has moved 0.8 Å away from it. At a charge of +2, it has 1 Be at 1.98 Å and 2 S at 2.08 Å, and one Be atom has moved 1.0 Å away from it.", "These energies put the crystal 19 meV per atom above its competing phases of other formulas, which is within the functional's error, so it is taken as level with them, which narrows the chemical potentials' range or fixes them.", "The following capture's numbers are only for information, and aren't settled, since one of its two states is never stable. At a charge of −1 the defect can capture an electron from the conduction-band bottom, which frees 1.06 eV. The atoms then move, by 4.9 amu^½ Å in mass-weighted distance, and give 0.92 eV to phonons, so the emission peaks at 0.13 eV. Of that relaxation, 0.08 eV is the correction for the cell's size, mostly for the ions' polarisation beyond it. The motion and its forces are only those within the cell. By the forces that set off that motion, the phonons' mean energy is 41 meV, and so the Huang–Rhys factor is 23. That makes the band 0.46 eV wide at half its height in the cold, and 0.56 eV at 300 K. The two states' parabolas cross 0.00 eV up, which is the classical barrier to capture without light. Any error in HSE06's gap passes into these energies. This capture is at the level (−1/−2), 3.04 eV above the valence-band top and 1.06 eV below the conduction-band bottom. That isn't among the levels above, since the state at a charge of −1 misses being stable by 0.42 eV where it comes nearest. In that state the hole traps itself. It is shared by two S, which close from 2.65 to 2.41 Å and hold 28% and 26% of its orbital.", "That near the valence-band top, and at so high a charge, (+2/+1) may not lie in the gap at all, given the error of the correction for the cell's size.", "With the Fermi level at the valence-band top, the formation energy is 6.81 eV at a charge of −1. By these runs that charge is never stable.", "The level (+2/+1) lies inside r²SCAN's own valence band, and would leave the gap if it moved with that edge to HSE06's. Each charge's spin was chosen at a k-point that splits degenerate levels, and in PBEsol unless another came close there, so a higher one may be the true one. Only its likeliest places were calculated, so a lower one may have been missed. Only the nearest neighbours are listed, so longer bonds may be left out. HSE06 often makes so wide a gap too narrow, by a few tenths of an eV or, in the widest, by over 2 eV, so levels may lie further from one edge or both than is given, and one just inside the true gap may be missed. The edges' error also passes into the formation energies of charged states, and of those with a shallow or localised carrier."], "on_the_method": {"known_error": "This sort of defect wasn't checked systematically, but donors' levels deeper than 0.1 eV were 0.4 eV from measured ones on average, and anion vacancies' 0.6 eV; formation energies were 0.5 eV off for Schottky and Frenkel pairs, nearly all in halides, and a like calculation of neutral oxygen vacancies was 0.8 eV off."}}, "run_times": {"this_property": ["Our DFT code, r²SCAN single point (24 atoms, 32 k-points): 13 s on 4 vCPUs (Intel Xeon).", "Our DFT code, HSE06 single point with band energies (24 atoms, 15 k-points, bands at 1 k-point): 45 s on 16 vCPUs (AMD EPYC).", "Our DFT code, r²SCAN single point with band energies (24 atoms, 63 k-points, bands at 4 k-points): 18 s on 4 vCPUs (Intel Xeon).", "Our DFT code, r²SCAN DFPT Γ-point phonons, permittivity and Born charges with their ground state (24 atoms, 32 k-points, further k-points of its own for the field's response): 78 s on 16 vCPUs (AMD EPYC).", "pydefect, finite-size charge corrections, 23 runs: 2 to 5 s each on 4 vCPUs (AMD EPYC), summing to 72 s.", "Its runs, timed or not, include those on the perfect crystal, and any on an element, but not those behind its hull of competing phases."]}}